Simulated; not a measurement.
{"formula": "C11H19NO", "space_group": "P-1", "property": "band gap", "method": {"name": "HSE06, without phonons or spin–orbit coupling, but for the values that name the coupling", "program": "dft", "known_error": ""}, "notes": ["Coordinates of k are in the reciprocal axes of the conventional cell."], "values": {"band_gap_eV": 3.99, "gap_type": "indirect", "valence_top_at": "zone-boundary point k = (0.5, −0.5, 0)", "conduction_bottom_at": "zone-boundary point k = (0.5, 0, −0.5)", "least_direct_gap_eV": 4.09, "least_direct_gap_at": "zone-boundary point k = (0.5, 0, −0.5)", "band_gap_with_spin_orbit_eV": 3.99}, "structure": {"cell": {"a": 7.102, "b": 8.768, "c": 8.812, "alpha": 104.41, "beta": 91, "gamma": 99.17}, "sites": [["C", "2i", 0.0168, 0.0617, 0.3054], ["C", "2i", 0.0247, 0.7063, 0.4682], ["C", "2i", 0.0998, 0.2031, 0.4394], ["C", "2i", 0.191, 0.8187, 0.8518], ["C", "2i", 0.1878, 0.9397, 0.7535], ["C", "2i", 0.2215, 0.7502, 0.4901], ["C", "2i", 0.2241, 0.5792, 0.1277], ["C", "2i", 0.2723, 0.1063, 0.8537], ["C", "2i", 0.2923, 0.5315, 0.2718], ["C", "2i", 0.3086, 0.899, 0.6113], ["C", "2i", 0.4641, 0.4478, 0.2382], ["H", "2i", 0.0223, 0.954, 0.3467], ["H", "2i", 0.0411, 0.3969, 0.623], ["H", "2i", 0.1152, 0.0572, 0.2106], ["H", "2i", 0.1054, 0.8467, 0.9538], ["H", "2i", 0.1074, 0.6473, 0.1533], ["H", "2i", 0.1355, 0.6967, 0.7841], ["H", "2i", 0.1744, 0.4729, 0.0325], ["H", "2i", 0.1771, 0.4509, 0.307], ["H", "2i", 0.1903, 0.14, 0.9571], ["H", "2i", 0.2724, 0.1955, 0.7861], ["H", "2i", 0.337, 0.8213, 0.8945], ["H", "2i", 0.3242, 0.9976, 0.5538], ["H", "2i", 0.3416, 0.6526, 0.0872], ["H", "2i", 0.4198, 0.1096, 0.8943], ["H", "2i", 0.4256, 0.3399, 0.1429], ["H", "2i", 0.4529, 0.8879, 0.648], ["H", "2i", 0.4182, 0.4746, 0.7975], ["H", "2i", 0.487, 0.7074, 0.4361], ["H", "2i", 0.5127, 0.4138, 0.3412], ["O", "2i", 0.2772, 0.2322, 0.4655], ["N", "2i", 0.3448, 0.6714, 0.4041]], "relaxed_in": "r²SCAN+rVV10", "starting_structure": "a measured one from the Crystallography Open Database"}, "ground_state": {"method": "r²SCAN+rVV10", "program": "dft", "energy_above_hull_meV_per_atom": 83, "band_gap_eV": 3.21, "magnetic_order": "none"}, "notes_on_the_results": {"notes": ["Spin–orbit coupling doesn't change the gap in r²SCAN on this structure, and so is taken not to change HSE06's.", "The remaining notes are on the crystal's structure and ground state.", "Its volume ends 7% smaller than in the measured structure from which it began. The calculation leaves out thermal and zero-point expansion."]}, "run_times": {"this_property": ["HSE06 single point with band energies (64 atoms, 12 k-points, bands at 6 k-points): 25 s on 16 vCPUs (Intel Xeon).", "r²SCAN single point, 2 runs (64 atoms): 7 s (24 k-points) and 21 s (90 k-points) on 16 vCPUs (Intel Xeon).", "r²SCAN single point with band energies, 3 runs (64 atoms, 24 k-points): from 10 s (bands at 45 k-points) to 22 s (bands at 85 k-points) on 16 vCPUs (AMD EPYC), summing to 43 s.", "r²SCAN+SOC single point with band energies (64 atoms, 24 k-points, with a search for the band edges over many further k-points): 26 s on 16 vCPUs (Intel Xeon).", "Together these used 33 vCPU-minutes.", "Of these, the runs added for a study of the band edges with spin–orbit coupling (methods run: r²SCAN, r²SCAN+SOC) used 26 vCPU-minutes.", "A calculation may also rest on runs that weren't added for it."]}}